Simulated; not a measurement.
{"material": "amorphous Zn₄₈Al₃₈Sn₁₄ oxide", "family": "amorphous oxide semiconductors", "design": {"base": "Zn", "second": "Sn", "second_percent": 14, "third": "Al", "third_percent": 38, "fourth": null, "fourth_percent": 0}, "nominal_atomic_percent": {"Al": 16.31, "O": 57.08, "Sn": 6.01, "Zn": 20.6}, "method": "One cell of this glass, which learned potentials quenched from the melt and DFT then relaxed. One cell's values scatter about the glass's. Springs kept the hot anions from pairing. So fast a quench leaves more disorder than a real glass has, and the composition may really crystallise or unmix. VASP then calculated the cells in r²SCAN+rVV10 at one k-point, without spin. A cell counts as relaxed if no force is over 0.15 eV/Å. A learned potential proposes how the ions follow a strain or a field, and directions in which it slides are pinned. That can leave one cell's modulus a fifth too high. The moduli are Voigt's averages, an upper bound. Neighbours are counted within 1.32 times the cation's usual distance to its three nearest anions, and their means are over the cations. The mean bond length averages each kind of bond's median. The formation energy is from the elements' crystals and molecules, whose runs had their own cutoff and k-meshes, with no correction. The electrons' responses are plain r²SCAN's. The spectrum is of independent electrons on a finer mesh, with the empty bands raised by HSE06's shift. Tauc's line is fitted where α is 30,000 to 200,000 per cm, and no gap is given where it ends well below the cells' lowest transitions. The index is at 633 nm, from ε∞ in a finite field, with that spectrum's dispersion.", "check_against_measurements": {"summary": "Against measurements on dense films and bulk glasses of oxides and oxynitrides, this method's mean error, and its root-mean-square error in a change, were: density 1% low and 5% (45 cases); Young's modulus 18% low and 21% (29 cases); index 1% high and 3% (34 cases); dielectric constant κ 3% low and 37% (76 cases); Tauc gap 13% low and 23% (31 cases, and 1 with no value). Over amorphous materials of all sorts, they were 1% high and 2% for 50 bond lengths, and 1% high and 13% for 53 coordination numbers. No formation energy or thermal conductivity was compared.", "properties": {"density": {"bar": "met", "least_change_taken_as_resolved": "12%"}, "Young's modulus": {"bar": "missed, with an error in a change of 21% (23% among films), against a bar of 11% and 64% for predicting no change", "least_change_taken_as_resolved": "26%"}, "refractive index": {"bar": "missed, with an error in a change of 4.1% among films, against a bar of 3.5% and 19% for predicting no change", "least_change_taken_as_resolved": "7%"}, "dielectric constant κ": {"bar": "missed, with an error in a change of 37% (45% among films), against a bar of 15% and 90% for predicting no change", "least_change_taken_as_resolved": "57%"}, "mean bond length": {"bar": "missed, with an error in a change of 2.7% among films, against a bar of 2% and 22% for predicting no change", "least_change_taken_as_resolved": "4%"}, "mean coordination number": {"bar": "missed, with an error in a change of 13% (15% among films), against a bar of 10% and 69% for predicting no change", "least_change_taken_as_resolved": "17%"}}}, "atoms_in_the_cell": {"Al": 16, "O": 57, "Sn": 6, "Zn": 21}, "density_g_per_cm3": 4.913, "youngs_modulus_gpa": 121.681, "mean_coordination": 4.628, "mean_bond_length_angstrom": 1.935, "formation_energy_ev_per_atom": -2.258, "bulk_modulus_gpa": 97.874, "shear_modulus_gpa": 47.061, "failures": [], "structure_from_the_learned_potential": {"cubic_cell_side_angstrom": 10.59, "positions_angstrom": {"Al": [[8.461, 3.175, 1.906], [9.921, 7.746, 4.487], [4.274, 8.454, 6.822], [3.097, 2.826, 5.476], [4.292, 5.611, 5.994], [9.463, 4.575, 9.746], [4.307, 4.907, 3.464], [9.616, 0.232, 1.198], [8.732, 3.527, 7.187], [5.333, 0.596, 6.494], [8.923, 8.394, 7.575], [10.137, 5.769, 6.645], [1.309, 9.593, 7.494], [5.689, 3.411, 7.409], [1.696, 6.565, 3.935], [2.779, 10.433, 5.007]], "O": [[9.163, 1.509, 4.293], [7.115, 3.206, 3.02], [9.542, 1.882, 7.066], [10.188, 0.812, 10.209], [6.517, 0.744, 5.262], [0.006, 8.557, 8.107], [6.373, 8.091, 3.956], [8.858, 7.247, 6.188], [0.466, 3.62, 9.856], [0.453, 6.53, 5.198], [5.643, 5.383, 4.568], [1.468, 2.024, 4.615], [1.072, 8.187, 3.431], [2.234, 2.591, 1.164], [5.594, 1.718, 7.816], [2.958, 5.175, 10.125], [6.9, 7.806, 1.032], [2.994, 10.578, 3.244], [3.688, 8.173, 2.104], [9.684, 4.261, 5.8], [8.214, 2.842, 8.918], [3.647, 3.297, 3.781], [1.373, 5.675, 2.394], [7.817, 7.914, 8.861], [8.481, 10.072, 7.346], [0.466, 0.173, 2.234], [8.288, 4.236, 0.505], [5.428, 2.421, 0.384], [7.143, 3.607, 6.468], [2.855, 8.816, 7.852], [9.109, 9.336, 4.318], [1.796, 7.941, 0.234], [3.342, 5.752, 7.491], [1.864, 3.37, 6.722], [9.931, 6.181, 0.002], [5.276, 7.008, 6.61], [1.191, 10.105, 5.761], [7.468, 0.041, 9.895], [8.404, 1.45, 1.54], [1.276, 0.621, 8.198], [9.046, 5.055, 8.086], [9.985, 3.84, 2.531], [4.894, 10.278, 10.193], [9.123, 9.144, 1.236], [4.442, 3.799, 6.242], [3.212, 5.924, 4.534], [6.429, 10.316, 2.528], [0.783, 5.892, 7.975], [5.652, 4.413, 8.835], [4.86, 7.669, 9.765], [3.016, 2.615, 9.201], [4.392, 5.353, 1.771], [3.71, 1.119, 5.843], [3.865, 9.08, 5.247], [5.481, 9.623, 7.428], [8.945, 6.969, 3.204], [2.333, 10.5, 0.245]], "Sn": [[7.769, 8.677, 2.697], [8.809, 0.95, 8.73], [6.253, 9.112, 9.294], [1.945, 9.326, 1.903], [1.505, 1.548, 10.024], [2.108, 4.433, 8.404]], "Zn": [[4.581, 1.434, 9.422], [5.163, 7.132, 1.211], [0.694, 7.191, 9.408], [6.912, 3.946, 4.673], [0.973, 3.984, 1.355], [9.929, 5.893, 2.013], [6.814, 6.991, 5.401], [6.764, 3.543, 10.125], [10.309, 3.114, 4.389], [6.338, 0.731, 0.878], [4.614, 5.993, 8.926], [10.574, 0.162, 4.123], [0.834, 1.737, 6.634], [2.655, 6.389, 1.065], [7.185, 1.295, 3.513], [8.573, 7.579, 0.058], [2.561, 1.867, 2.891], [8.375, 0.383, 5.666], [3.915, 3.687, 0.488], [3.27, 9.044, 9.82], [4.826, 9.176, 3.445]]}}, "structure_relaxed_by_dft": {"cubic_cell_side_angstrom": 10.504, "positions_angstrom": {"Al": [[8.354, 3.18, 1.904], [9.897, 7.701, 4.396], [4.227, 8.305, 6.838], [3.059, 2.79, 5.413], [4.334, 5.55, 5.937], [9.331, 4.491, 9.64], [4.444, 4.779, 3.444], [9.536, 0.265, 1.177], [8.61, 3.485, 7.126], [5.237, 0.509, 6.511], [8.812, 8.333, 7.504], [10.003, 5.739, 6.541], [1.274, 9.493, 7.444], [5.619, 3.315, 7.337], [1.749, 6.48, 3.895], [2.75, 10.285, 4.993]], "O": [[9.012, 1.535, 4.284], [7.035, 3.275, 3.046], [9.516, 1.931, 7.047], [10.12, 0.801, 10.105], [6.359, 0.567, 5.217], [10.467, 8.495, 8.061], [6.269, 7.913, 3.775], [8.79, 7.216, 6.095], [0.444, 3.586, 9.758], [0.465, 6.429, 5.121], [5.722, 5.285, 4.601], [1.431, 2.001, 4.537], [1.059, 8.107, 3.417], [2.231, 2.59, 1.134], [5.548, 1.642, 7.806], [2.907, 5.165, 10.036], [6.827, 7.895, 0.903], [2.993, 10.454, 3.239], [3.617, 8.061, 2.096], [9.346, 4.31, 5.59], [8.175, 2.865, 8.905], [3.692, 3.201, 3.742], [1.387, 5.625, 2.353], [7.738, 7.807, 8.779], [8.395, 10.012, 7.271], [0.465, 0.22, 2.222], [8.17, 4.271, 0.529], [5.362, 2.416, 0.428], [7.052, 3.382, 6.391], [2.79, 8.693, 7.822], [9.026, 9.276, 4.26], [1.71, 7.916, 0.243], [3.324, 5.784, 7.393], [1.772, 3.404, 6.585], [9.863, 6.095, 10.482], [5.317, 6.931, 6.589], [1.146, 9.983, 5.706], [7.434, 0.028, 9.834], [8.32, 1.478, 1.496], [1.306, 0.608, 8.122], [8.963, 5.017, 7.965], [9.905, 3.816, 2.49], [4.858, 10.184, 10.224], [9.103, 9.075, 1.226], [4.348, 3.752, 6.235], [3.278, 5.822, 4.459], [6.371, 10.28, 2.555], [0.758, 5.855, 7.846], [5.614, 4.366, 8.726], [4.756, 7.577, 9.743], [2.996, 2.626, 9.061], [4.465, 5.273, 1.758], [3.623, 1.079, 5.848], [3.838, 8.946, 5.254], [5.394, 9.491, 7.476], [8.857, 6.924, 3.155], [2.329, 10.462, 0.26]], "Sn": [[7.706, 8.659, 2.656], [8.728, 0.959, 8.654], [6.202, 8.98, 9.357], [1.899, 9.255, 1.88], [1.493, 1.574, 9.921], [2.105, 4.431, 8.281]], "Zn": [[4.519, 1.393, 9.405], [5.177, 7.054, 1.277], [0.696, 7.112, 9.313], [7.333, 4.161, 4.684], [0.968, 3.986, 1.286], [9.854, 5.844, 1.984], [6.793, 6.974, 5.321], [6.669, 3.541, 10.076], [10.234, 3.097, 4.329], [6.327, 0.758, 0.89], [4.6, 5.94, 8.853], [10.477, 0.247, 4.099], [0.852, 1.694, 6.567], [2.673, 6.393, 1.055], [6.951, 1.41, 3.582], [8.57, 7.53, 0.037], [2.602, 1.823, 2.824], [8.242, 0.295, 5.555], [3.88, 3.696, 0.496], [3.225, 8.985, 9.762], [4.777, 9.132, 3.424]]}}, "run_times": ["melt and quench on the learned potential PET-MAD-S 1.6 (with VASP's single points, to correct its pressure), 6 runs (98 to 100 atoms): 2,254 to 7,381 s each on 16 vCPUs (AMD EPYC, Intel Xeon).", "r²SCAN+rVV10 relaxation in VASP, 6 runs (98 to 100 atoms): 510 to 1,682 s each on 16 vCPUs (AMD EPYC, Intel Xeon).", "r²SCAN response to a field in VASP, 4 runs (98 to 100 atoms): 1,244 to 2,289 s each on 16 vCPUs (AMD EPYC, Intel Xeon).", "r²SCAN+rVV10 force constants in VASP, 4 runs (98 to 100 atoms): 633 to 1,432 s each on 16 vCPUs (AMD EPYC).", "r²SCAN+rVV10 elastic constants in VASP, 6 runs (98 to 100 atoms): 1,764 to 3,146 s each on 16 vCPUs (AMD EPYC, Intel Xeon).", "HSE06 levels in VASP, 4 runs (98 to 100 atoms): 141 to 216 s each on 16 vCPUs (AMD EPYC, Intel Xeon).", "r²SCAN optical spectrum in VASP, 4 runs (98 to 100 atoms): 1,341 to 2,656 s each on 16 vCPUs (AMD EPYC)."]}